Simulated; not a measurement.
{"formula": "Ge7F16", "space_group": "Cc", "property": "surface energy and band edges", "of": {"face": "(1 0 0)", "terminations": ["half a plane of Ge, with half a plane of F at 0.08 Å and F at 0.26 Å beneath it as cut", "half a plane of F, with half a plane of Ge at 0.08 Å and F at 0.45 Å beneath it as cut"]}, "method": {"name": "r²SCAN+rVV10 on a slab", "program": "dft"}, "notes": ["The cut isn't flat, but goes round some atoms.", "The cut breaks 8.1 Ge–F (1.94 to 2.23 Å) bonds per nm², besides 5.4 Ge–F (2.46 to 2.61 Å) contacts, for the two new faces together.", "The slab's two sides differ, so its energy and stress are their means, and any pair of numbers is in the order of the terminations.", "The slab is bare and stoichiometric. A learned potential (PET-OMat) chose its cut.", "The remaining notes are on the crystal's structure and ground state.", "The gap of a halide in r²SCAN+rVV10 is typically 25 to 35% too narrow, by our tests."], "caution": "Some of these results are doubtful; see the notes after them.", "structure": {"cell": {"a": 17.753, "b": 7.405, "c": 10.041, "beta": 89.93}, "sites": [["Ge", "4a", 0, 0.0583, 0], ["Ge", "4a", 0.0712, 0.4144, 0.6649], ["Ge", "4a", 0.1373, 0.1462, 0.2889], ["Ge", "4a", 0.2181, 0.3239, 0.95], ["Ge", "4a", 0.282, 0.1679, 0.5973], ["Ge", "4a", 0.3529, 0.3911, 0.2349], ["Ge", "4a", 0.4257, 0.0692, 0.8897], ["F", "4a", 0.0624, 0.1428, 0.4365], ["F", "4a", 0.069, 0.3287, 0.2165], ["F", "4a", 0.0784, 0.0234, 0.7126], ["F", "4a", 0.138, 0.4568, 0.9039], ["F", "4a", 0.1598, 0.143, 0.0077], ["F", "4a", 0.2186, 0.4269, 0.1117], ["F", "4a", 0.2189, 0.2257, 0.7831], ["F", "4a", 0.2802, 0.4941, 0.3898], ["F", "4a", 0.3004, 0.1954, 0.9901], ["F", "4a", 0.338, 0.023, 0.7026], ["F", "4a", 0.3481, 0.3659, 0.6574], ["F", "4a", 0.3734, 0.136, 0.4486], ["F", "4a", 0.4312, 0.4956, 0.3457], ["F", "4a", 0.4464, 0.3779, 0.0875], ["F", "4a", 0.4896, 0.1147, 0.292], ["F", "4a", 0.4931, 0.0079, 0.0452]], "relaxed_in": "r²SCAN+rVV10", "starting_structure": "a calculated one from the Materials Project", "slab": {"atoms": 138, "thickness_A": 26.6, "surface_cell": {"a": 7.4, "b": 10.04, "gamma": 90.0}}}, "values": {"mean_surface_energy_J_per_m2": null, "ionisation_energy_eV": null, "electron_affinity_eV": null}, "ground_state": {"method": "r²SCAN+rVV10", "program": "dft", "energy_above_hull_meV_per_atom": 9, "magnetic_order": "none"}, "notes_on_the_results": {"notes": ["As cut, the slab has an electric field inside, from a polar cut or from charge that passes between its sides, and it wasn't relaxed. Another termination of this face needn't have one. Such a field tilts a slab's levels, and makes its energy depend on its thickness. So its figures are unreliable, and none is given as a value."], "on_the_method": {"known_error": "None applies, since it gives no value."}}, "run_times": {"this_property": ["The learned potential PET-OMat, first guess at the structure, which DFT may not use (46 atoms): 18 s on 4 vCPUs (AMD EPYC).", "The learned potential PET-OMat, screening and relaxations of candidate slabs, 6 runs: from 2.1 min (at most 128 atoms, 1 face) to 11 min (at most 200 atoms, 8 faces) on 16 vCPUs, summing to 33 min.", "r²SCAN+rVV10 single point, 31 runs: from 13 s (46 atoms, 3×3×3 k-mesh) to 22 min (138 atoms, 48 k-points, cell with vacuum) on 16 vCPUs, summing to 2.3 h.", "r²SCAN+rVV10 relaxation in a fixed cell, 2 runs (6 k-points, cell with vacuum): 3.0 min (92 atoms, 12 steps) and 9.7 min (138 atoms, 20 steps) on 16 vCPUs (AMD EPYC).", "r²SCAN+rVV10 single point with band energies, 2 runs: 10 s (46 atoms, 12 k-points, bands at 1 k-point) and 5.4 min (138 atoms, 6 k-points, bands at 17 k-points, cell with vacuum) on 16 vCPUs (AMD EPYC).", "HSE06 single point with band energies (46 atoms, 12 k-points, bands at 1 k-point): 43 s on 32 vCPUs (AMD EPYC).", "Together these used 51 vCPU-hours.", "These runs were for 11 cuts of its faces together."]}}